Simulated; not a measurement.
{"formula": "EuMnO3", "space_group": "Pnma", "property": "relaxed structure and ground state", "method": {"name": "vdW-DF-cx", "program": "VASP 6.6.1", "in_general": "The crystal is relaxed with density functional theory in VASP, a plane-wave PAW code, using vdW-DF-cx, a nonlocal van der Waals functional, with spin. DFT starts from a learned potential's guess (PET-MAD or PET-OMat) where that lies near the starting structure, and from the starting structure too where the guess goes far. A few collinear magnetic orders are tried wherever a moment survives, and the relaxation keeps the starting symmetry unless such an order lowers it. All this is at 0 K, for perfectly ordered crystals, without zero-point energy, spin–orbit coupling or a Hubbard U. VASP gives the energies, forces and stresses, and our own optimiser moves the atoms and the cell, with the stress corrected for the finite cutoff.", "caveats": ["This functional's exchange is a GGA's, which makes a magnetic insulator's gap far too narrow, or closes it. In our test rev-vdW-DF2 gave NiCl₂ 1.0 eV, where HSE06 gave 4.2.", "The ground state's runs didn't search the filling of the open d or f shell, so a state of lower energy, perhaps with a gap, may have been missed."]}, "notes": ["Eu's 4f electrons are in the valence. Functionals often place such levels poorly, and we haven't tested vdW-DF-cx on them.", "This functional's exchange is a GGA's, which makes a magnetic insulator's gap far too narrow, or closes it. In our test rev-vdW-DF2 gave NiCl₂ 1.0 eV, where HSE06 gave 4.2."], "caution": "Some of these results are doubtful; see the notes after them.", "values": {"volume_Å3_per_atom": 10.94, "density_g_per_cm3": 7.74, "formation_energy_eV_per_atom": -2.591, "band_gap_eV": 0.0, "magnetic_order": "ferrimagnetic", "net_spin_moment_μB_per_formula_unit": 3.18, "largest_atomic_spin_moment_μB": 6.27}, "structure": {"cell": {"a": 5.37, "b": 7.587, "c": 5.369}, "sites": [["Eu", "4c", 0.0319, 0.25, 0.4941], ["Mn", "4a", 0, 0, 0], ["O", "4c", 0.4927, 0.25, 0.5632], ["O", "8d", 0.2184, 0.5335, 0.7184]], "relaxed_in": "vdW-DF-cx", "starting_structure": "a measured one from the Crystallography Open Database", "before_relaxation": {"space_group": "Pnma", "cell": {"a": 5.866, "b": 7.448, "c": 5.34}, "sites": [["Eu", "4c", 0.0759, 0.25, 0.4841], ["Mn", "4a", 0, 0, 0], ["O", "4c", 0.47, 0.25, 0.6], ["O", "8d", 0.1746, 0.5487, 0.7065]]}}, "measured": ["Measured at an unlisted temperature: a = 5.866 Å, b = 7.448 Å and c = 5.340 Å (Mori et al., Materials Letters 54, 238, 2002; COD 1531803). The relaxed volume is 6.2% smaller. In the measured cell, the relaxed fractional coordinates put every atom within 0.29 Å of its measured place. One Eu atom's 8 nearest O in the measured crystal lie at a mean of 2.46 Å, and in the relaxed one the same atoms lie at a mean of 2.53 Å. Either the calculation or the measurement may be at fault, since published coordinates are often much less sure than the cell."], "notes_on_the_results": {"notes": ["Relaxed EuMnO₃: space group Pnma, 20 atoms in the primitive cell, 10.94 Å³ per atom, 7.74 g/cm³", "Neighbours: Eu has 10 O at 2.39 to 3.00 Å [2 more O at 3.14 Å]. Mn has 6 O at 1.93 Å [MnO₆ octahedron]. O1 has 2 Mn at 1.93 Å (160° apart) and 4 Eu (2 at 2.39 to 2.50 and 2 at 2.92 to 3.00 Å). O2 has 2 Mn at 1.93 Å (159° apart) and 3 Eu (1 at 2.41, 1 at 2.59 and 1 at 2.66 Å). The shortest Eu–Mn distance is 3.15 Å, Eu–Eu 3.75 Å and Mn–Mn 3.79 Å.", "DFT ends in this structure both from the starting structure and from a learned potential's guess.", "Formation energy: −2.591 eV per atom, from bcc Eu (space group Im-3m, antiferromagnetic in vdW-DF-cx), antiferromagnetic fcc Mn (space group Fm-3m, not its usual form) and O₂ molecules.", "A moment of about 6 μB marks Eu as trivalent, or nearly so. The real trivalent ion has no moment in its ground state, since its orbital moment, which is left out here, cancels its spin. Functionals also tend to put its one empty majority-spin 4f level too low, which can make a gap far too narrow.", "Magnetism: ferrimagnetic, with a net moment of 3.18 μB per formula unit (μ₀M = 0.679 T). Spins are opposed in all of the Eu–Mn pairs at 3.15 Å and in all at 3.27 Å. The pairs of Mn spins that O bridges at over 140° are Mn–O–Mn at 3.80 Å (159 to 160°). The moments within atomic spheres, whose radii are about 0.4 of each atom's shortest bond and so grow with it, are Eu 6.27, Mn −2.64, O1 −0.08, O2 −0.09 μB.", "This is the lowest state found from 34 collinear starts (eight more did not converge). On the structure relaxed from parallel spins, rougher runs with fewer k-points give the states these energies in meV per Eu or Mn atom, by the share of pairs that are opposed: this order (none of Mn–Mn at 3.81 Å, none of Eu–Eu at 3.77 Å, none at 3.83 Å and all of Eu–Mn at 3.17 Å), −32; none of Mn–Mn at 3.81 Å, all of Eu–Eu at 3.77 Å, all at 3.83 Å and half of Eu–Mn at 3.17 Å, −12.2; none of Mn–Mn at 3.81 Å, none of Eu–Eu at 3.77 Å, all at 3.83 Å and half of Eu–Mn at 3.17 Å, −8.0; parallel, 0; all of Mn–Mn at 3.81 Å, none of Eu–Eu at 3.77 Å, none at 3.83 Å and half of Eu–Mn at 3.17 Å, +29. With each relaxed and with the full k-points, this state lies 36 meV per Eu or Mn atom below parallel spins. The list leaves out further states, from −7.0 up.", "Band gap (vdW-DF-cx): none, so it is a metal. The density of states at the Fermi level, averaged over about 0.1 eV, is 1.36 per eV per atom. Its spin polarisation is 76%, in favour of the majority spin."], "on_the_method": {"caveats": ["A moment of about 6 μB marks Eu as trivalent, or nearly so. The real trivalent ion has no moment in its ground state, since its orbital moment, which is left out here, cancels its spin. Functionals also tend to put its one empty majority-spin 4f level too low, which can make a gap far too narrow."]}}, "run_times": {"this_calculation": ["VASP, vdW-DF-cx single point, 39 runs (spin-polarised): from 2.8 min (20 atoms, 24 k-points, light settings) to 98 min (40 atoms, 32 k-points, light settings) on 32 vCPUs, summing to 13 h.", "The learned potential PET-OMat, finite-difference Hessian to precondition DFT's relaxation, 8 runs (20 atoms): 11 to 18 s each on 4 vCPUs, summing to 1.8 min.", "VASP, vdW-DF-cx relaxation, 8 runs (20 atoms, spin-polarised): from 8.3 min (36 k-points, 3 steps) to 82 min (96 k-points, 10 steps) on 32 vCPUs, summing to 4.6 h.", "VASP, vdW-DF-cx single point, with its SCF unconverged, 17 runs (spin-polarised, light settings): from 59 min (20 atoms, 72 k-points) to 4.0 h (40 atoms, 32 k-points) on 32 vCPUs, summing to 29 h.", "VASP, check of an input that wasn't run, unfinished, 9 runs: 1 to 3 s each on 32 vCPUs, summing to 17 s.", "VASP, vdW-DF-cx single point with band energies (20 atoms, 216 k-points, bands at 126 k-points, spin-polarised): 36 min on 32 vCPUs (AMD EPYC).", "Together these used 1515 vCPU-hours."]}}